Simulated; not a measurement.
{"formula": "K4NaCe3S8", "space_group": "R-3m", "property": "band gap", "method": {"name": "HSE06, without phonons or spin–orbit coupling", "program": "The DFT code, with its own PAW data", "known_error": "We have no test on such magnets, and in our tests on 44 magnetic insulators of 3d metals HSE06 missed the measured gap by 0.7 eV on average."}, "notes": ["The remaining notes are on the crystal's structure and ground state.", "r²SCAN leaves the 4f electron of trivalent Ce at the Fermi level, which can make an insulator a metal. A partly filled 4f shell has several states in r²SCAN, and a calculation can end in one that is up to 0.1 eV per atom above the lowest.", "r²SCAN+rVV10 can give a metal moments that are too large, or that the real one lacks, and can choose the wrong order."], "caution": "The crystal's structure or ground state is in some doubt; see the notes after the results.", "structure": {"cell": {"a": 8.281, "c": 21.626}, "sites": [["K", "3a", 0, 0, 0], ["K", "9e", 0.5, 0, 0], ["Na", "3b", 0, 0, 0.5], ["Ce", "9d", 0.5, 0, 0.5], ["S", "6c", 0, 0, 0.2364], ["S", "18h", 0.1583, 0.8417, 0.0988]], "relaxed_in": "r²SCAN+rVV10", "starting_structure": "a calculated one from the Alexandria database"}, "values": {"band_gap_eV": 1.16, "gap_type": null, "least_direct_gap_eV": null, "sizes_of_the_largest_moments_within_atomic_spheres_μB": {"Ce": 0.99}}, "ground_state": {"method": "r²SCAN+rVV10", "program": "dft", "energy_above_hull_meV_per_atom": 13, "band_gap_eV": 0.0, "magnetic_order": "antiferromagnetic", "kind_of_order_is_decided_in_this_method": false}, "notes_on_the_results": {"notes": ["The band edges were sought over the whole zone, but the least direct gap wasn't.", "HSE06's state is the lowest that the DFT code found in a search among other orbitals, spin states and valences, in the ground state's cell and magnetic order.", "It lies 20 meV per atom below the state that HSE06 reaches without a search, which over the whole zone has no gap, or one under 0.05 eV.", "Atoms of Ce whose moments are alike in size in r²SCAN+rVV10, at about 0.39 μB, have from 0.00 to 0.99 μB in it.", "Its electrons have less symmetry than the structure, which wasn't relaxed in that state.", "A distortion would probably widen the gap.", "The search can miss a lower state, and doesn't try orders of the charges or orbitals that need a larger cell.", "The gap is from a k-mesh of 25 points, and changes by under 1% on one of 98.", "The structure was relaxed as a metal's, since r²SCAN+rVV10 leaves it no gap.", "The remaining notes are on the crystal's structure and ground state.", "The magnetic order is undecided, since the lowest states are too close to rank with confidence.", "The ground state's Fermi level lies less than 0.1 eV above a gap of about 1.0 eV, with 2 electrons between them for every 32 atoms, and less than 0.1 eV below a gap of about 0.4 eV, with 4 holes between them for every 32 atoms."]}, "run_times": {"this_property": ["HSE06 single point (32 atoms, 25 k-points, spin-polarised): 59 s on 16 vCPUs (Intel Xeon).", "HSE06 search for a lower state of the electrons (32 atoms, 25 k-points, spin-polarised): 25 min on 16 vCPUs (Intel Xeon).", "HSE06 single point with a search for the band edges (32 atoms, 25 k-points, spin-polarised): 72 s on 16 vCPUs (Intel Xeon).", "HSE06 single point with a search for the band edges, on a denser k-mesh (32 atoms, 98 k-points, spin-polarised): 10 min on 16 vCPUs (Intel Xeon).", "HSE06 single point, repeated for the band edges of the state without a search (32 atoms, 25 k-points, spin-polarised): 72 s on 16 vCPUs (Intel Xeon).", "HSE06 single point for the band edges of the state without a search (32 atoms, 25 k-points, spin-polarised): 3.3 min on 16 vCPUs (Intel Xeon).", "Together these used 11 vCPU-hours."]}}